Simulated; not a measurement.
{"formula": "BaTi4Te8", "space_group": "R-3m", "property": "orbital make-up of the electronic states", "method": {"name": "r²SCAN+rVV10, with Löwdin's projections of the states", "program": "our DFT code", "known_error": "In our tests on 61 crystals, our DFT code and VASP agreed within 0.05 eV on a centre and 1 point on a share nine times in ten, but another choice of orbitals often changes a share by 10 to 60% of itself, and typically moves a centre by 0.1 eV, or by 0.3 for an early metal's d and 0.7 for a metal's p."}, "notes": ["Our DFT code projects the states on free atoms' orbitals, made orthogonal by Löwdin's method, and our own script averages over energy, so counts and shares are approximate.", "A shell's centre is the mean energy of the middle 80% of its filled states, over all its element's atoms, and its marks are the means around their 10% and 90% points. Its count includes its share of the bonds, so a formally empty shell has one too.", "Energies are from the Fermi level, and states are counted down to −17 eV. A shell may have gaps between its marks, so its centre is a mean and needn't be a level. Weight in a distant band can pull a mark far out, and the centre too.", "Densities of states are of both spins, and are converged to about 5%, except beside narrow peaks and in dips. Those at the Fermi level are averaged over about 0.1 eV, so beside a steep edge they take in its tail.", "The rest of the states lies in shells that aren't named, such as most elements' outer s, or in no orbital, as between the atoms. Most metals' empty p shells aren't projected on, so their neighbours' counts and shares take in part of that weight.", "The empty d shell of Ba is projected on for the shares, and not for the counts.", "The d shell of Ba is wide enough to take in part of the neighbours' states, so its weight at the Fermi level can be too high.", "These states are calculated without spin–orbit coupling, which would split Ba 5p and Te 5p.", "The remaining notes are on the crystal's structure and ground state.", "r²SCAN+rVV10 can give a metal moments that are too large, or that the real one lacks, and can choose the wrong order."], "caution": "The crystal's structure or ground state is in some doubt; see the notes after the results.", "values": {"filled_shells": {"Ba 5p": {"electrons_per_atom": 6.0, "centre_eV": -14.34, "lower_mark_eV": -14.5, "upper_mark_eV": -13.7}, "Ti 3d": {"electrons_per_atom": 2.8, "centre_eV": -2.31, "lower_mark_eV": -5.6, "upper_mark_eV": -0.3}, "Te 5s": {"electrons_per_atom": 1.8, "centre_eV": -11.33, "lower_mark_eV": -12.1, "upper_mark_eV": -9.6}, "Te 5p": {"electrons_per_atom": 4.6, "centre_eV": -2.95, "lower_mark_eV": -4.5, "upper_mark_eV": -1.4}}, "states_at_the_fermi_level_per_eV_per_atom": 0.56, "mean_states_per_eV_per_atom_in_ranges_from_the_fermi_level": {"−1.5 to 0 eV": 0.36, "−0.3 to 0 eV": 0.43, "0 to 0.3 eV": 0.45, "0 to 1.5 eV": 0.97}, "shares_at_the_fermi_level_percent": {"Ti 3d": 81, "Te 5p": 14, "Ba 5d": 1, "Te 5s": 1, "the rest": 3}, "states_at_the_fermi_level_per_eV_per_atom_of_its_element": {"Ba 5d": 0.069, "Ti 3d": 1.47, "Te 5s": 0.006, "Te 5p": 0.13}}, "structure": {"cell": {"a": 7.744, "c": 25.075}, "sites": [["Ba", "3a", 0, 0, 0], ["Ti", "3b", 0, 0, 0.5], ["Ti", "9d", 0.5, 0, 0.5], ["Te", "6c", 0, 0, 0.2334], ["Te", "18h", 0.1636, 0.8364, 0.5663]], "relaxed_in": "r²SCAN+rVV10", "starting_structure": "a calculated one from the Alexandria database"}, "ground_state": {"method": "r²SCAN+rVV10", "program": "our DFT code", "energy_above_hull_meV_per_atom": 59, "magnetic_order": "ferromagnetic", "kind_of_order_is_decided_in_this_method": false}, "notes_on_the_results": {"notes": ["Within 1.5 eV of the Fermi level the density of states, per eV and atom and averaged over about 0.1 eV, is highest (1.89) at +0.70 eV. It stays above half of that from +0.53 to +1.08 eV. Within 1.5 eV of the Fermi level it is lowest (0.16) at −0.65 eV.", "The remaining notes are on the crystal's structure and ground state.", "The magnetic order is undecided, since the lowest states are too close to rank with confidence."]}, "run_times": {"this_property": ["Our DFT code, r²SCAN+rVV10 single point with density of states, 2 runs (13 atoms, 6×6×6 k-mesh, 10×10×10 k-mesh for the density of states, spin-polarised): 92 s to 1.9 min each on 16 vCPUs (AMD EPYC).", "Of these, the runs added for the analysis of the shells (methods run: r²SCAN+rVV10) used 25 vCPU-minutes.", "Of these, the runs added for the analysis of the Fermi level (methods run: r²SCAN+rVV10) used 30 vCPU-minutes.", "A calculation may also rest on runs that weren't added for it."]}}